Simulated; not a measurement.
{"formula": "C6H7N3O3", "space_group": "P2_12_12_1", "property": "relaxed structure and formation energy", "method": {"name": "r²SCAN+rVV10", "program": "dft", "known_error": "On molecular and organic crystals with hydrogen in our tests, none with a Hubbard U, it put 14 formation energies 0.1 eV per atom below their measured enthalpies, and made volumes 5% too small, on average. Its competing phases and elements may have used any of our builds. Put on one zero, their energies agreed within 0.13 meV per atom in nine of ten, but about one magnetic run in fifty ended in another state."}, "notes": ["The hull is built from a list of measured and predicted phases of these elements, in the same method. Most of those were relaxed by a learned potential and then loosely by DFT, which in a few left the potential's cell as it was.", "The formation energy leaves out zero-point energy, which matters with so much hydrogen.", "The cohesive energy is relative to free atoms, and not to free molecules.", "An organic compound can lie far above the hull and still keep, since its bonds change only over high barriers.", "The groups are judged by their atoms' distances, and leave out bonds to metals.", "A label such as C1 counts that element's sites, in the structure's order.", "The formation energy is relative to graphite, H₂ molecules, O₂ molecules and N₂ molecules.", "Our list of phases has no other structure of this formula, so none was compared.", "In a crystal of molecules, the gap in r²SCAN+rVV10 was typically 35 to 45% narrower than by G₀W₀ in our tests."], "caution": "Some of these results are doubtful; see the notes after them.", "structure": {"cell": {"a": 5.675, "b": 7.044, "c": 17.011}, "sites": [["C", "4a", 0.0541, 0.0091, 0.1188], ["C", "4a", 0.0587, 0.1445, 0.1883], ["C", "4a", 0.0552, 0.8134, 0.4147], ["C", "4a", 0.14, 0.228, 0.808], ["C", "4a", 0.1767, 0.6575, 0.27], ["C", "4a", 0.1949, 0.1344, 0.8857], ["H", "4a", -0.0033, 0.9101, 0.461], ["H", "4a", 0.008, 0.1571, 0.7724], ["H", "4a", 0.0538, 0.3836, 0.3714], ["H", "4a", 0.0653, 0.1743, 0.9301], ["H", "4a", 0.2024, 0.1196, 0.2293], ["H", "4a", 0.1777, 0.6366, 0.2069], ["H", "4a", 0.2326, 0.9691, 0.1015], ["O", "4a", 0.0514, 0.6227, 0.4423], ["O", "4a", 0.1055, 0.3219, 0.148], ["O", "4a", 0.1265, 0.4304, 0.8097], ["N", "4a", -0.0277, 0.2234, 0.5324], ["N", "4a", 0.1011, 0.8298, 0.9241], ["N", "4a", 0.1868, 0.9266, 0.8715]], "relaxed_in": "r²SCAN+rVV10", "before_relaxation": {"source": "a measured one from the Crystallography Open Database", "space_group": "P2_12_12_1", "cell": {"a": 5.901, "b": 7.273, "c": 17.157}, "sites": [["C", "4a", 0.0442, 0.0359, 0.1203], ["C", "4a", 0.0437, 0.1638, 0.1884], ["C", "4a", 0.0625, 0.8286, 0.4129], ["C", "4a", 0.147, 0.2136, 0.8096], ["C", "4a", 0.1784, 0.6766, 0.2719], ["C", "4a", 0.1997, 0.1257, 0.8851], ["H", "4a", 0.016, 0.9151, 0.4537], ["H", "4a", 0.024, 0.156, 0.7772], ["H", "4a", 0.0481, 0.4281, 0.3695], ["H", "4a", 0.0881, 0.1623, 0.9245], ["H", "4a", 0.163, 0.158, 0.219], ["H", "4a", 0.168, 0.668, 0.216], ["H", "4a", 0.197, 0.997, 0.1075], ["O", "4a", 0.0518, 0.6463, 0.4414], ["O", "4a", 0.0897, 0.3372, 0.1502], ["O", "4a", 0.1336, 0.4104, 0.8102], ["N", "4a", 0.0353, 0.2454, 0.547], ["N", "4a", 0.0697, 0.8388, 0.916], ["N", "4a", 0.193, 0.9227, 0.8732]]}}, "values": {"formation_energy_eV_per_atom": -0.115, "energy_above_hull_meV_per_atom": 459, "cohesive_energy_eV_per_atom": 4.62, "band_gap_eV": 4.02, "gap_is_direct": true, "least_direct_gap_eV": 4.02, "density_g_per_cm3": 1.65, "volume_Å3_per_atom": 8.95, "magnetic_order": "none", "covalent_groups_of_non_metals_per_formula_unit": {"C6H7N3O3": 1}, "dimensions_of_bonding": 0, "is_polar": false, "nearest_neighbours_Å": {"C–H": 1.08, "N–N": 1.13, "C–O": 1.41}, "neighbours": {"C1": "2 H at 1.09 Å (111° apart), 1 O at 1.44 Å and 1 C at 1.52 Å (O–C–C 103°)", "C2, C4 and C5": "1 H at 1.08 to 1.09 Å, 1 O at 1.43 to 1.45 Å and 2 C at 1.47 to 1.52 Å", "C3": "1 H at 1.09 Å, 2 O at 1.41 and 1.42 Å and 1 C at 1.55 Å", "C6": "1 H at 1.09 Å, 1 N at 1.48 Å and 2 C at 1.51 and 1.55 Å", "H1, H2, H3, H4, H5, H6 and H7": "1 C at 1.08 to 1.09 Å", "O1 and O2": "2 C at 1.41 to 1.45 Å (102 to 107° apart)", "O3": "2 C at 1.43 and 1.44 Å (61° apart)", "N1": "1 N at 1.13 Å", "N2": "2 N at 1.13 and 1.23 Å (172° apart)", "N3": "1 N at 1.23 Å and 1 C at 1.48 Å (N–N–C 116°)"}, "lowest_mixture_of_other_formulas": [{"formula": "NH4CH2O2N", "space_group": "Ibam", "share_of_atoms": 0.434, "formation_energy_eV_per_atom": -0.731, "structure_is_from": "the Materials Project"}, {"formula": "NH4HCO3", "space_group": "Pccn", "share_of_atoms": 0.263, "formation_energy_eV_per_atom": -0.965, "structure_is_from": "the Materials Project"}, {"formula": "C", "share_of_atoms": 0.25}, {"formula": "N2", "space_group": "P4_2/mnm", "share_of_atoms": 0.053, "formation_energy_eV_per_atom": -0.047, "structure_is_from": "the Materials Project"}], "energy_above_that_mixture_meV_per_atom": 459}, "measured": ["Measured at 298 K: a = 5.901 Å, b = 7.273 Å and c = 17.157 Å (Barnes et al., Acta Crystallographica E, 2002; COD 2201096). The relaxed volume is 7.7% smaller. In the measured cell, the relaxed fractional coordinates put the farthest atom 0.48 Å from its measured place. One N atom's nearest N in the measured crystal lies at 1.20 Å, and in the relaxed one those two lie 1.23 Å apart. Either the calculation or the measurement may be at fault, since published coordinates are often much less sure than the cell.", "Measured: volume 9.69 Å³/atom (298 K, diffraction)."], "notes_on_the_results": {"notes": ["DFT reaches this structure both by itself and after a learned potential has taken the relaxation's first steps. No distortion of lower symmetry was looked for, except any that an order of spins or orbitals brings, so the crystal may be unstable against one.", "The crystal's relaxation moved far from the starting structure.", "Its volume ends 8% smaller than in the measured structure from which it began. The calculation leaves out thermal and zero-point expansion.", "The strongest bonds, judged by their lengths, form separate C₆H₇O₃N₃ groups, and the shortest contact between those is H–O at 2.25 Å. Between atoms other than H it is N–N at 3.07 Å.", "No moments survive from a start with parallel spins.", "The band gap is direct, at Γ. The valence bands are as high at a point near k = (0.22, 0, 0), to within 0.01 eV. Here k is in the reciprocal axes of the conventional cell."]}, "run_times": {"relaxation_and_ground_state": ["The learned potential PET-MAD, first guess at the structure, which DFT may not use (76 atoms): 20 s on 4 vCPUs (Intel Xeon).", "r²SCAN+rVV10 single point, 2 runs (76 atoms, 12 k-points, spin-polarised): 25 to 27 s each on 16 vCPUs (Intel Xeon).", "r²SCAN+rVV10 relaxation, 3 runs (76 atoms): from 46 s (64 k-points, 2 steps) to 72 s (12 k-points, 18 steps) on 16 vCPUs (Intel Xeon), summing to 2.8 min.", "r²SCAN+rVV10 single point with band energies, 3 runs (76 atoms, 12 k-points): from 15 s (bands at 6 k-points) to 43 s (bands at 33 k-points) on 16 vCPUs (Intel Xeon), summing to 78 s.", "Together these used 80 vCPU-minutes."]}}